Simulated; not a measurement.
{"formula": "Ba2TbNbO6", "space_group": "I4/m", "property": "the electronic and static permittivities, Born charges and optical vibrations at Γ", "method": {"name": "the dielectric response, starting from the crystal as relaxed in HSEsol", "program": "our DFT code", "run_in": "HSEsol", "as_run": ["Our DFT code calculated the response to a field and the vibrations at Γ by perturbation theory in HSEsol, for the relaxed crystal. The force constants come from a coarser k-mesh than usual, and are corrected by the change that r²SCAN shows between the two."], "by_quantity": ["birefringence: HSEsol, of the electrons alone, at long wavelengths; in size", "refractive index: HSEsol, of the electrons alone, at long wavelengths"], "in_general": "Perturbation theory gives the electronic permittivity and, except in most magnets, the Born charges. Where it can't take the ground state's functional, another stands in. Harmonic vibrations give the ions' part. Against measurements, r²SCAN's electronic permittivity was typically 5% off (HSE06's 2%), at worst 31% high or 66% low, and the top frequency 3%. Across 120 crystals, r²SCAN's static permittivity was typically 4% off below 20, and 21% above. Our DFT code gives the electrons' response and force constants. A repeat uses VASP. Our own scripts take slopes where runs give only forces or Berry phases, impose symmetry and sum rules, find the modes, and apply Gonze and Lee's formulas.", "caveats": ["Our PAW files hold the 4f electrons of Tb in the core, as those of a trivalent ion, so its 4f moments and levels are left out unless a method treats that shell by name."]}, "notes": ["Our DFT code calculated the response to a field and the vibrations at Γ by perturbation theory in HSEsol, for the relaxed crystal. The force constants come from a coarser k-mesh than usual, and are corrected by the change that r²SCAN shows between the two."], "caution": "Some of these results are doubtful; see the notes after them.", "values": {"electronic_permittivity": 4.28, "static_permittivity": 41.2, "refractive_index": 2.069, "birefringence": 0.015, "lowest_optical_vibration_at_Γ_in_cm⁻¹": 17, "highest_vibration_at_Γ_without_the_longitudinal_shift_in_cm⁻¹": 827, "highest_vibration_at_Γ_with_the_longitudinal_shift_in_cm⁻¹": 827}, "structure": {"cell": {"a": 5.909, "c": 8.435}, "sites": [["Ba", "4d", 0, 0.5, 0.25], ["Tb", "2a", 0, 0, 0], ["Nb", "2b", 0, 0, 0.5], ["O", "4e", 0, 0, 0.2653], ["O", "8h", 0.2319, 0.2997, 0]], "relaxed_in": "HSEsol", "starting_structure": "a measured one from the Crystallography Open Database"}, "notes_on_the_results": {"notes": ["Electronic permittivity ε∞, with the ions held: 4.26 in the plane of a and b and 4.32 along c, with a mean of 4.28. Well below the gap and above the vibrations, the mean gives a refractive index of 2.069, and the birefringence is 0.015, with the higher index for a field along c.", "Born charges in e, as means over directions: Ba +2.72, Tb +4.76, Nb +6.83, O1 −2.83 (principal values −4.65, −1.92 and −1.92), O2 −2.84 (principal values −4.61, −1.99 and −1.92).", "Static permittivity, with the ions free and the cell held: 43.3 in the plane of a and b and 37.2 along c, with a mean of 41.2. Of the 36.9 that the ions add to the mean, 13.0 comes from the vibration at 102 cm⁻¹ (kinetic energy 51% Ba and 32% O), 8.37 from that at 165 cm⁻¹ (49% Tb and 46% O) and 5.63 from that at 175 cm⁻¹ (50% Tb and 49% O). The polar vibrations' mean frequency, weighted by what each adds and taken over inverse squares, is 134 cm⁻¹.", "Optical vibrations at Γ, without the longitudinal shift, run from 17 to 827 cm⁻¹, and number 27. The lowest one's kinetic energy is 95% O, and the highest one's 100% O. With the field that a long polar wave brings, the polar vibrations reach 715 cm⁻¹ at most, so the highest frequency is still the 827 of one that isn't polar.", "The lowest frequency is too near zero to tell whether the crystal would distort, since for such a vibration a real one under 20 cm⁻¹ can't be told from an imaginary one."], "on_the_method": {"caveats": ["The lowest frequency is too near zero to tell whether the crystal would distort, since for such a vibration a real one under 20 cm⁻¹ can't be told from an imaginary one."]}}, "run_times": {"this_calculation": ["Our DFT code, HSEsol DFPT Γ-point phonons with their ground state (10 atoms, 3×3×3 k-mesh): 3.4 min on 16 vCPUs (AMD EPYC).", "Our DFT code, r²SCAN DFPT Γ-point phonons with their ground state (10 atoms, 3×3×3 k-mesh): 88 s on 4 vCPUs (AMD EPYC).", "Our DFT code, r²SCAN DFPT Γ-point phonons with their ground state (10 atoms, 4×4×4 k-mesh): 98 s on 16 vCPUs (Intel Xeon).", "Our DFT code, HSEsol single point (10 atoms, 16 k-points): 10 s on 16 vCPUs (Intel Xeon).", "Our DFT code, HSEsol DFPT permittivity and Born charges with their ground state, 2 runs (10 atoms): 77 s (16 k-points) and 7.8 min (4×4×4 k-mesh, 4×4×4 k-mesh for the field's response in a reduced basis, 2×2×2 k-mesh for the exact exchange in that response) on 16 vCPUs (AMD EPYC).", "Together these used 3.9 vCPU-hours."]}}